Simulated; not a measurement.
{"material": "P4₁32 Ta₃Al₂C(100) on P4/mbm Mo₃B₂(100)", "family": "joints between two conductors", "design": {"substrate": "Mo3B2", "film": "Ta3Al2C", "fit": 1}, "method": "One abrupt interface between two stoichiometric slabs in vacuum, at 0 K, with the film strained to the substrate. Indices are on the axes of each space group's standard setting. Each crystal was relaxed beforehand in r²SCAN+rVV10 in VASP. The learned potential PET-MAD ranked its faces and endings, and with D3 chose the arrangement, and but for magnetic metals and some other magnets set the film's thinning and inner displacements and each slab's far face, which DFT holds as they are. r²SCAN+rVV10 in our DFT code (PAW, 480 eV, dipole correction) relaxed up to 6 Å on each side of the interface, and the same atoms of each slab alone, for up to three pairs of endings. The values are those of the pair with the highest work of separation less the cost of its two cuts, which is the potential's less what the bare slabs gain in DFT. That pair's bare film is then compared, by its shape, with a table, made once beforehand, of the substrates that this library's calculations relaxed for the same cut of its face. Here the most like of them lies clearly above the lowest in a cell that tiles this one, of those with no more paired anions. So the film is also started from that lowest slab, strained to fit, and relaxed and run in the same way as the search's. It ends 0.29 J/m² lower, so the work of separation, the film's bare levels and the contact potential are that film's.", "check_against_measurements": {"summary": "The works were compared with published values for 30 pairs. The 6 pairs of solid elements, whose values rest on estimated surface energies, were 0.27 J/m² off (root mean square), but the 24 of a metal on a carbide, nitride or boride, mostly measured as liquid drops and then raised by 28% (the median by which the solid metals' calculated surface energies exceed their liquids' measured surface tensions), were 1.3 J/m² too high on average, and their differences hardly beat predicting none (1.15 against 1.26 J/m²). The work functions of 41 faces, nearly all of elements, were 0.31 eV off, and 0.11 eV too low on average. Works between other compounds, and the distance, are unchecked. About a fifth of the library was added after this comparison: most of its magnets, ordered alloys and semimetals, every crystal of over 24 atoms, and those with Pr, Nd or a noble gas.", "properties": {"work of separation": {"bar": "missed, with an error in a change of 1.18 J/m², against a bar of 0.45 and 1.44 for predicting no change", "least_change_taken_as_resolved": "1.45 J/m²"}, "contact potential": {"bar": "missed, with an error in a change of 0.41 eV, against a bar of 0.30 and 0.82 for predicting no change", "least_change_taken_as_resolved": "0.45 eV"}}}, "warnings": ["Nothing tests how far the two crystals would react in time, or whether this interface could be grown. Other faces, endings or oxygen contents can give very different values."], "caution": "Some of these results are doubtful; see the notes after them.", "substrate": {"formula": "Mo3B2", "space_group": "P4/mbm", "lattice_lengths_A": [6.01, 6.01, 3.142], "face": "(100)", "cells_in_the_ending": 1, "outer_planes_before_relaxing": "Mo, B at 0.7 Å, Mo at 1.0 Å, Mo at 2.0 Å", "on_the_relaxed_bare_face": "each element's outermost atom lies at a depth of 0.0 Å for Mo and 0.7 Å for B", "bare_work_function_eV": 3.86}, "film": {"formula": "Ta3Al2C", "space_group": "P4_132", "lattice_lengths_A": [7.043, 7.043, 7.043], "face": "(100)", "cells_in_the_ending": 1, "outer_planes_before_relaxing": "TaC, TaAl at 0.5 Å, TaAl at 1.3 Å, TaC at 1.8 Å", "on_the_relaxed_bare_face": "each element's outermost atom lies at a depth of 0.0 Å for Al, 0.6 Å for Ta and 1.0 Å for C", "note": "The lattice lengths are the unstrained crystal's, and the bare levels the strained film's.", "bare_work_function_eV": 4.18}, "fit": "2 cells of Ta₃Al₂C(100) on 5 of Mo₃B₂(100), with [010] along [01-1], in 94.4 Å² and 184 atoms; the film is strained by −0.2% and −4.6% in the plane and +2.2% along its normal", "values": {"work_of_separation_J_per_m2": 5.1, "shortest_distance_across_A": 1.55, "contact_potential_eV": 0.32}, "standard_errors": {}, "definitions": {"work_of_separation_J_per_m2": "The energy to part the interface into two relaxed slabs, with the film still strained.", "shortest_distance_across_A": "The shortest distance between an atom of the substrate and one of the film.", "contact_potential_eV": "The film's work function less the substrate's, on the bare faces that join."}, "search": ["the learned potential PET-MAD, with D3's dispersion, relaxed 126 placings of 9 pairs of endings, and has a work of separation of 5.64 J/m² for this one, against its own bare slabs", "Mo₃B₂ ends, before relaxing and in one cell of its face, in Mo, B at 0.7 Å, Mo at 1.0 Å, Mo at 2.0 Å", "Ta₃Al₂C ends, before relaxing and in one cell of its face, in TaC, TaAl at 0.5 Å, TaAl at 1.3 Å, TaC at 1.8 Å", "Ta₃Al₂C is chiral, and the search may have laid it in either hand"], "other_endings": ["with Ta₃Al₂C ending in TaAl, TaC at 0.6 Å, TaAl at 1.0 Å, TaAl at 1.8 Å, the search's own cells rank 0.33 J/m² behind in the same DFT, and that pair was taken no further", "with Mo₃B₂ ending in Mo, B at 0.4 Å, Mo at 1.0 Å, B at 1.7 Å and Ta₃Al₂C ending in TaAl, TaC at 0.6 Å, TaAl at 1.0 Å, TaAl at 1.8 Å, the search's own cells rank 0.76 J/m² behind in the same DFT, and that pair was taken no further"], "bonding": "shortest distance across 1.55 Å (C–B, the film's atom first); contacts within 1.17 times their covalent radii and 0.7 Å of both atoms' shortest: C–B 1.1 per nm² at 1.55 Å, C–Mo 5.3 per nm² at 2.16–2.66 Å, Al–B 1.1 per nm² at 2.30 Å, Ta–B 6.4 per nm² at 2.33–2.59 Å, Al–Mo 10.6 per nm² at 2.50–2.92 Å, Ta–Mo 16.9 per nm² at 2.52–3.03 Å", "structure": {"cell_A": [[3.142, 6.01, 0.0], [-12.568, 6.01, 0.0], [0.0, 0.0, 38.4]], "symbols": "B Mo Mo B Mo B Mo Mo B Mo B Mo Mo B Mo B Mo Mo B Mo B Mo Mo B Mo B Mo Mo B Mo B Mo Mo B Mo B Mo Mo B Mo B Mo Mo B Mo B Mo Mo B Mo B Mo Mo B Mo B Mo Mo B Mo B Mo Mo B Mo B Mo Mo B Mo B Mo Mo B Mo B Mo Mo B Mo B Mo Mo B Mo B Mo Mo B Mo B Mo Mo B Mo B Mo Mo B Mo Al Ta Ta Al Ta C Al Ta Ta Al Ta C Al Ta Ta Al Ta C Al Ta Ta Al Ta C Al Ta Ta Al Ta C Al Ta Ta Al Ta C Al Ta Ta Al Ta C Al Ta Ta Al Ta C Al Ta Ta Al Ta C Al Ta Ta Al Ta C Al Ta Ta Al Ta C Al Ta Ta Al Ta C Al Ta Ta Al Ta C Al Ta Ta Al Ta C", "substrate_atoms": 100, "positions_from_the_learned_potential_A": [[-9.42, 8.42, 7.13], [-7.86, 9.99, 7.44], [-7.86, 7.05, 8.13], [-9.43, 11.35, 8.55], [-9.43, 9.04, 9.28], [-9.43, 6.71, 9.85], [-7.85, 11.02, 10.32], [-7.86, 7.96, 11.23], [-9.43, 9.7, 11.58], [-9.43, 6.01, 12.25], [-9.41, 8.34, 12.94], [-7.85, 10.05, 13.29], [-7.86, 7.05, 14.26], [-9.41, 11.35, 14.55], [-9.4, 9.02, 15.28], [-9.43, 6.71, 16.03], [-7.83, 11.02, 16.21], [-7.92, 7.98, 17.33], [-9.44, 9.76, 17.6], [-9.61, 5.54, 18.52], [-6.28, 8.42, 7.13], [-7.86, 3.98, 7.44], [-4.71, 7.05, 8.13], [-9.43, 5.34, 8.55], [-6.29, 9.04, 9.28], [-6.28, 6.71, 9.85], [-7.85, 5.01, 10.32], [-4.71, 7.96, 11.23], [-6.28, 9.7, 11.58], [-6.28, 6.01, 12.25], [-6.29, 8.33, 12.94], [-7.87, 4.04, 13.3], [-4.73, 7.04, 14.23], [-9.41, 5.33, 14.58], [-6.31, 8.99, 15.28], [-6.33, 6.7, 16.07], [-7.9, 5.01, 16.35], [-4.75, 7.93, 17.21], [-6.26, 9.62, 17.54], [-4.81, 3.85, 18.97], [-3.14, 8.42, 7.13], [-4.71, 3.98, 7.44], [-1.57, 7.05, 8.13], [-6.28, 5.34, 8.55], [-6.29, 3.03, 9.28], [-3.14, 6.71, 9.85], [-4.71, 5.01, 10.32], [-1.57, 7.96, 11.23], [-6.28, 3.69, 11.58], [-3.14, 6.01, 12.25], [-3.16, 8.33, 12.92], [-4.73, 4.04, 13.29], [-1.58, 7.03, 14.18], [-6.31, 5.34, 14.61], [-3.2, 9.01, 15.23], [-3.16, 6.67, 15.95], [-4.74, 4.99, 16.27], [-1.6, 7.98, 17.06], [-6.33, 3.76, 17.44], [-2.95, 5.82, 18.23], [0.0, 2.41, 7.13], [1.57, 3.98, 7.44], [-11.0, 7.05, 8.13], [0.0, 5.34, 8.55], [-0.0, 3.03, 9.28], [0.0, 0.7, 9.85], [1.57, 5.01, 10.32], [-11.0, 7.96, 11.23], [0.0, 3.69, 11.58], [0.0, 0.0, 12.25], [0.01, 2.33, 12.92], [1.59, 4.04, 13.29], [-10.97, 7.05, 14.21], [0.02, 5.34, 14.54], [0.04, 3.0, 15.23], [0.05, 0.7, 15.9], [1.62, 4.99, 16.26], [-10.96, 7.98, 17.21], [0.08, 3.74, 17.52], [-12.41, 6.03, 18.19], [-3.14, 2.41, 7.13], [-1.57, 3.98, 7.44], [-1.57, 1.04, 8.13], [-3.14, 5.34, 8.55], [-3.14, 3.03, 9.28], [0.0, 6.71, 9.85], [-1.57, 5.01, 10.32], [-1.57, 1.95, 11.23], [-3.14, 3.69, 11.58], [0.0, 6.01, 12.25], [-3.14, 2.33, 12.91], [-1.57, 4.04, 13.27], [-1.55, 1.03, 14.18], [-3.15, 5.33, 14.56], [-3.14, 3.0, 15.19], [0.01, 6.69, 15.86], [-1.54, 4.94, 16.22], [-1.55, 1.92, 17.06], [-3.1, 3.61, 17.47], [-0.05, 6.05, 18.12], [-5.31, 6.41, 31.27], [-7.47, 4.8, 31.02], [-4.12, 3.74, 30.47], [-0.7, 6.93, 30.49], [-1.27, 4.27, 29.78], [-6.17, 3.43, 30.08], [-3.22, 6.26, 29.65], [-4.84, 8.51, 29.35], [-5.9, 5.2, 28.66], [-2.54, 2.14, 28.59], [-2.19, 8.52, 28.22], [-6.18, 7.25, 28.13], [-3.33, 4.44, 27.75], [-0.96, 6.04, 27.57], [-4.36, 7.0, 26.92], [-7.59, 3.76, 26.77], [-7.21, 6.47, 26.34], [-2.27, 7.31, 26.37], [-5.22, 4.5, 25.96], [-3.55, 2.25, 25.79], [-2.54, 5.53, 25.13], [-5.92, 8.6, 24.97], [-3.11, 8.26, 24.58], [-2.23, 3.46, 24.58], [-5.17, 6.34, 24.16], [-7.53, 4.74, 23.98], [-4.1, 3.79, 23.45], [-0.84, 6.97, 23.27], [-1.21, 4.25, 22.82], [-6.22, 3.52, 22.82], [-3.23, 6.33, 22.53], [-4.93, 8.53, 22.18], [-5.9, 5.25, 21.56], [-2.55, 2.17, 21.6], [-2.13, 8.5, 21.22], [-6.29, 7.17, 20.78], [-3.32, 4.54, 20.86], [-1.01, 6.06, 20.59], [-4.17, 7.11, 20.0], [-7.53, 3.81, 19.36], [-6.39, 6.12, 18.56], [-1.8, 7.56, 19.15], [0.97, 3.4, 31.27], [-1.19, 1.79, 31.02], [-10.4, 6.75, 30.47], [-6.98, 9.93, 30.49], [-7.56, 7.28, 29.78], [0.12, 0.42, 30.08], [-9.51, 9.26, 29.65], [1.45, 5.5, 29.35], [0.38, 2.19, 28.66], [-8.82, 5.14, 28.59], [-8.48, 11.52, 28.22], [0.11, 4.24, 28.13], [-9.61, 7.45, 27.75], [-7.24, 9.05, 27.57], [1.92, 3.99, 26.92], [-1.31, 0.76, 26.77], [-0.93, 3.47, 26.34], [-8.55, 10.31, 26.37], [-11.5, 7.51, 25.96], [-9.83, 5.25, 25.79], [-8.82, 8.53, 25.13], [0.37, 5.6, 24.97], [-9.37, 11.23, 24.54], [-8.55, 6.52, 24.52], [1.21, 3.28, 24.09], [-1.14, 1.67, 24.01], [-10.36, 6.72, 23.26], [-7.14, 9.99, 23.07], [-7.49, 7.31, 22.73], [0.15, 0.37, 22.68], [-9.55, 9.1, 22.13], [1.4, 5.41, 22.21], [0.29, 2.17, 21.48], [-8.86, 5.27, 21.18], [-8.53, 11.33, 20.81], [0.01, 4.19, 20.94], [-10.09, 7.54, 19.96], [-6.91, 8.95, 19.87], [1.57, 4.14, 19.42], [-1.49, 0.88, 19.82], [-1.39, 3.6, 19.24], [-8.61, 10.05, 18.92]], "relaxed_positions_A": [[-9.42, 8.42, 7.13], [-7.86, 9.99, 7.44], [-7.86, 7.05, 8.13], [-9.43, 11.35, 8.55], [-9.43, 9.04, 9.28], [-9.43, 6.71, 9.85], [-7.85, 11.02, 10.32], [-7.86, 7.96, 11.23], [-9.43, 9.7, 11.58], [-9.43, 6.01, 12.25], [-9.42, 8.34, 12.95], [-7.85, 10.05, 13.3], [-7.85, 7.06, 14.22], [-9.41, 11.35, 14.58], [-9.42, 9.02, 15.34], [-9.44, 6.68, 16.0], [-7.82, 11.01, 16.28], [-7.86, 7.9, 17.14], [-9.32, 9.68, 17.85], [-9.39, 5.77, 18.42], [-6.28, 8.42, 7.13], [-7.86, 3.98, 7.44], [-4.71, 7.05, 8.13], [-9.43, 5.34, 8.55], [-6.29, 9.04, 9.28], [-6.28, 6.71, 9.85], [-7.85, 5.01, 10.32], [-4.71, 7.96, 11.23], [-6.28, 9.7, 11.58], [-6.28, 6.01, 12.25], [-6.29, 8.34, 12.93], [-7.86, 4.03, 13.29], [-4.72, 7.04, 14.22], [-9.42, 5.34, 14.57], [-6.29, 9.02, 15.27], [-6.29, 6.68, 16.0], [-7.86, 4.99, 16.29], [-4.76, 7.96, 17.19], [-6.29, 9.7, 17.52], [-4.85, 3.9, 18.98], [-3.14, 8.42, 7.13], [-4.71, 3.98, 7.44], [-1.57, 7.05, 8.13], [-6.28, 5.34, 8.55], [-6.29, 3.03, 9.28], [-3.14, 6.71, 9.85], [-4.71, 5.01, 10.32], [-1.57, 7.96, 11.23], [-6.28, 3.69, 11.58], [-3.14, 6.01, 12.25], [-3.14, 8.34, 12.93], [-4.72, 4.03, 13.29], [-1.57, 7.04, 14.19], [-6.29, 5.34, 14.58], [-3.16, 9.01, 15.25], [-3.15, 6.68, 15.96], [-4.73, 4.98, 16.27], [-1.6, 7.98, 17.1], [-6.35, 3.77, 17.44], [-3.01, 5.87, 18.27], [0.0, 2.41, 7.13], [1.57, 3.98, 7.44], [-11.0, 7.05, 8.13], [0.0, 5.34, 8.55], [-0.0, 3.03, 9.28], [0.0, 0.7, 9.85], [1.57, 5.01, 10.32], [-11.0, 7.96, 11.23], [0.0, 3.69, 11.58], [0.0, 0.0, 12.25], [0.01, 2.33, 12.93], [1.59, 4.04, 13.31], [-10.99, 7.07, 14.22], [0.03, 5.34, 14.57], [0.04, 3.01, 15.28], [0.03, 0.7, 15.95], [1.62, 5.0, 16.32], [-10.95, 8.0, 17.24], [0.06, 3.75, 17.57], [-12.36, 6.04, 18.27], [-3.14, 2.41, 7.13], [-1.57, 3.98, 7.44], [-1.57, 1.04, 8.13], [-3.14, 5.34, 8.55], [-3.14, 3.03, 9.28], [0.0, 6.71, 9.85], [-1.57, 5.01, 10.32], [-1.57, 1.95, 11.23], [-3.14, 3.69, 11.58], [0.0, 6.01, 12.25], [-3.14, 2.33, 12.92], [-1.56, 4.03, 13.28], [-1.55, 1.05, 14.19], [-3.15, 5.34, 14.56], [-3.12, 3.0, 15.22], [0.01, 6.69, 15.88], [-1.56, 4.95, 16.26], [-1.56, 1.94, 17.13], [-3.13, 3.65, 17.48], [-0.09, 6.03, 18.15], [-5.48, 6.48, 31.35], [-7.64, 4.86, 31.1], [-4.28, 3.81, 30.56], [-0.86, 7.0, 30.58], [-1.44, 4.34, 29.87], [-6.33, 3.5, 30.17], [-3.39, 6.32, 29.74], [-5.0, 8.57, 29.44], [-6.07, 5.27, 28.75], [-2.71, 2.2, 28.68], [-2.36, 8.58, 28.3], [-6.34, 7.31, 28.22], [-3.49, 4.51, 27.84], [-1.12, 6.11, 27.65], [-4.53, 7.06, 27.01], [-7.76, 3.83, 26.86], [-7.38, 6.54, 26.42], [-2.44, 7.37, 26.46], [-5.38, 4.57, 26.04], [-3.71, 2.31, 25.87], [-2.7, 5.6, 25.21], [-6.08, 8.67, 25.06], [-3.27, 8.33, 24.65], [-2.39, 3.54, 24.65], [-5.33, 6.41, 24.23], [-7.69, 4.81, 24.02], [-4.26, 3.86, 23.51], [-1.0, 7.05, 23.33], [-1.4, 4.32, 22.88], [-6.39, 3.61, 22.86], [-3.39, 6.4, 22.59], [-5.09, 8.6, 22.2], [-6.03, 5.37, 21.63], [-2.7, 2.23, 21.63], [-2.29, 8.58, 21.26], [-6.45, 7.29, 20.74], [-3.46, 4.62, 20.93], [-1.13, 6.12, 20.62], [-4.26, 7.17, 20.03], [-7.59, 3.84, 19.38], [-6.38, 6.13, 18.52], [-1.94, 7.62, 19.2], [0.81, 3.47, 31.35], [-1.35, 1.86, 31.1], [-10.57, 6.82, 30.56], [-7.15, 10.0, 30.58], [-7.72, 7.34, 29.87], [-0.05, 0.49, 30.17], [-9.67, 9.33, 29.74], [1.28, 5.57, 29.44], [0.22, 2.26, 28.75], [-8.99, 5.21, 28.68], [-8.64, 11.59, 28.3], [-0.06, 4.31, 28.22], [-9.78, 7.51, 27.84], [-7.41, 9.11, 27.65], [1.76, 4.06, 27.01], [-1.47, 0.82, 26.86], [-1.09, 3.53, 26.42], [-8.72, 10.38, 26.46], [-11.67, 7.57, 26.04], [-10.0, 5.32, 25.87], [-8.99, 8.6, 25.21], [0.2, 5.66, 25.06], [-9.52, 11.28, 24.62], [-8.68, 6.59, 24.57], [1.03, 3.35, 24.19], [-1.34, 1.73, 24.1], [-10.52, 6.77, 23.35], [-7.31, 10.04, 23.17], [-7.67, 7.39, 22.74], [-0.04, 0.45, 22.81], [-9.77, 9.14, 22.26], [1.23, 5.47, 22.28], [0.13, 2.22, 21.6], [-9.01, 5.33, 21.21], [-8.73, 11.32, 21.01], [-0.14, 4.24, 21.02], [-10.34, 7.49, 20.05], [-7.06, 8.98, 19.65], [1.44, 4.16, 19.54], [-1.55, 0.91, 19.86], [-1.5, 3.65, 19.29], [-8.95, 10.12, 19.3]], "largest_force_eV_per_A": 0.049}, "notes_on_the_results": {"warnings": ["The joined cell has rearranged, moving an atom of Mo in Mo₃B₂ by 2.7 Å and an atom of Ta in Ta₃Al₂C by 1.3 Å, and another search could end elsewhere.", "Alone, the slab of Ta₃Al₂C has rearranged, moving an atom of Ta by 2.7 Å. Its bare levels are that slab's, and the work is measured against it.", "The joined cell is the search's own, and wasn't started again from the lower bare film, so it may not be the lowest. A lower one would have a higher work, and could have another line-up and dipole.", "The comparison with measurements had each search's own bare slabs and joined cell, so it doesn't test a work that is found this way."]}, "run_times": ["structure search with the learned potential PET-MAD and D3 (184 atoms): 685 s on 16 vCPUs (Intel Xeon).", "r²SCAN+rVV10 relaxation of a slab in our DFT code, 7 runs (84 to 184 atoms): 94 to 1,369 s each on 16 vCPUs (AMD EPYC, Intel Xeon).", "r²SCAN+rVV10 single point of a slab in our DFT code, 7 runs (84 to 184 atoms): 27 to 373 s each on 16 vCPUs (AMD EPYC).", "r²SCAN+rVV10 relaxation of the film that starts from the table's slab in our DFT code (84 atoms): 216 s on 16 vCPUs (Intel Xeon).", "r²SCAN+rVV10 single point of the film that starts from the table's slab in our DFT code (84 atoms): 246 s on 16 vCPUs (Intel Xeon)."]}